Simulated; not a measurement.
{"formula": "GdSi", "space_group": "Pnma", "property": "relaxed structure and ground state", "method": {"name": "optB86b-vdW", "program": "VASP 6.6.1", "in_general": "The crystal is relaxed with density functional theory in VASP, a plane-wave PAW code, using optB86b-vdW, a nonlocal van der Waals functional, with spin. DFT starts from a learned potential's guess (PET-MAD or PET-OMat) where that lies near the starting structure, and from the starting structure too where the guess goes far. A few collinear magnetic orders are tried wherever a moment survives, and the relaxation keeps the starting symmetry unless such an order lowers it. All this is at 0 K, for perfectly ordered crystals, without zero-point energy, spin–orbit coupling or a Hubbard U. VASP gives the energies, forces and stresses, and our own optimiser moves the atoms and the cell, with the stress corrected for the finite cutoff."}, "structure": {"cell": {"a": 7.985, "b": 3.849, "c": 5.736}, "sites": [["Gd", "4c", 0.1789, 0.25, 0.1139], ["Si", "4c", 0.0375, 0.25, 0.6276]], "relaxed_in": "optB86b-vdW", "starting_structure": "a measured one from the Crystallography Open Database", "before_relaxation": {"space_group": "Pnma", "cell": {"a": 7.973, "b": 3.858, "c": 5.753}, "sites": [["Gd", "4c", 0.1791, 0.25, 0.1143], ["Si", "4c", 0.0371, 0.25, 0.6269]]}}, "values": {"volume_Å3_per_atom": 22.04, "density_g_per_cm3": 6.98, "formation_energy_eV_per_atom": -0.833, "band_gap_eV": 0.0, "magnetic_order": "antiferromagnetic", "net_spin_moment_μB_per_formula_unit": 0.0, "largest_atomic_spin_moment_μB": 7.03}, "measured": ["Measured at an unlisted temperature: a = 7.973 Å, b = 3.858 Å and c = 5.753 Å (Nagaki and Simon, Acta Crystallographica C, 1990; COD 9007791). The relaxed volume is 0.4% smaller. In the measured cell, the relaxed fractional coordinates put every atom within 0.01 Å of its measured place."], "notes_on_the_results": {"notes": ["Relaxed GdSi: space group Pnma, 8 atoms in the primitive cell, 22.04 Å³ per atom, 6.98 g/cm³", "Neighbours: Gd has 7 Si at 2.97 to 3.18 Å and 6 Gd (4 at 3.64 and 2 at 3.68 Å). Si has 2 Si at 2.49 Å (101° apart) and 7 Gd at 2.97 to 3.18 Å.", "Formation energy: −0.833 eV per atom, from hcp Gd (space group P6_3/mmc, antiferromagnetic in optB86b-vdW, unlike the real metal) and Si (space group Fd-3m).", "Magnetism: antiferromagnetic, with no net moment. Spins are opposed in half of the Gd–Gd pairs at 3.64 Å and in half at 3.68 Å. The moments within atomic spheres, whose radii are about 0.4 of each atom's shortest bond and so grow with it, are Gd ±7.03 μB.", "This is the lowest state found from 13 collinear starts. On the structure relaxed from parallel spins, rougher runs with fewer k-points give the states these energies in meV per Gd, by the share of Gd–Gd pairs that are opposed: this order (half at 3.63 Å, half at 3.69 Å, all at 4.28 Å, none at 5.73 Å and 1/3 at 5.76 Å), −7.2; half at 3.63 Å, half at 3.69 Å, none at 4.28 Å, none at 5.73 Å and 2/3 at 5.76 Å, −4.6; half at 3.63 Å, half at 3.69 Å, half at 4.28 Å, none at 5.73 Å and half at 5.76 Å, −3.2; half at 3.63 Å, half at 3.69 Å, all at 4.28 Å, all at 5.73 Å and none at 5.76 Å, −3.0; parallel, 0; all at 3.63 Å, none at 3.69 Å, all at 4.28 Å, none at 5.73 Å and all at 5.76 Å, +6.7. With each relaxed and with the full k-points, this state lies 7.8 meV per Gd below parallel spins. The list leaves out further states, from −1.6 up.", "Band gap (optB86b-vdW): none, so it is a metal. The density of states at the Fermi level, averaged over about 0.1 eV, is 0.47 per eV per atom."]}, "run_times": {"this_calculation": ["VASP, optB86b-vdW single point, 11 runs (8 atoms, spin-polarised): from 43 s (36 k-points, light settings) to 3.1 min (280 k-points) on 16 vCPUs (AMD EPYC), summing to 19 min.", "VASP, optB86b-vdW single point, 10 runs (16 atoms, spin-polarised): from 2.7 min (72 k-points, light settings) to 11 min (128 k-points) on 32 vCPUs (AMD EPYC), summing to 55 min.", "The learned potential PET-OMat, finite-difference Hessian to precondition DFT's relaxation, 2 runs: 8 s (8 atoms) and 8 s (16 atoms) on 4 vCPUs (Intel Xeon).", "VASP, optB86b-vdW relaxation (8 atoms, 108 k-points, spin-polarised, 4 steps): 7.1 min on 16 vCPUs (AMD EPYC).", "VASP, optB86b-vdW relaxation (16 atoms, 128 k-points, spin-polarised, 4 steps): 29 min on 32 vCPUs (AMD EPYC).", "VASP, optB86b-vdW single point with band energies (16 atoms, 128 k-points, bands at 127 k-points, spin-polarised): 16 min on 32 vCPUs (Intel Xeon).", "Together these used 60 vCPU-hours."]}}